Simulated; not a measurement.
{"formula": "Ba3Ti2MoO9", "space_group": "C2/m", "property": "lattice thermal conductivity", "of": {"temperature_K": 300}, "method": {"name": "the phonons' Boltzmann equation with three-phonon, four-phonon and isotope scattering but none by spins, and wave-like tunnelling between branches, on forces from r²SCAN+U", "program": "The DFT code, phono3py 4.13 and FourPhonon 1.3, with our own scripts for the force constants", "known_error": "Our test against measurement left out runs that failed such a check."}, "notes": ["The crystal is taken as perfectly ordered, and any mixing of its elements on one kind of site, as in a solid solution, would usually lower the conductivity, and greatly if their masses differ widely.", "The forces are those of the antiferromagnetic state that was calculated, at 0 K. Heat that the spins carry is left out, and so is their scattering of phonons. That scattering would lower the lattice's part, above all where the spins are disordered. In our test at 300 K, MnF₂, MnO and MnTe, and NiO and Fe₂O₃ with a U, came out at 0.7 to 1.4 times their measured conductivities, but Cr₂O₃ at 3.4 times.", "An element's sites are numbered in the order in which the structure lists them.", "Wavevectors q are in the reciprocal axes of the conventional cell.", "The remaining notes are on the crystal's structure and ground state.", "The gap in r²SCAN+U may be too narrow, but a U on Mo or W can also open a gap in a crystal that is really a metal.", "r²SCAN+U can choose the wrong magnetic order, or give one to a crystal that really has none.", "With a U, an order of the d orbitals can distort a crystal far more than it really does."], "caution": "Some of these results are doubtful; see the notes after them.", "values": {"conductivity_W_per_m_K": null}, "structure": {"cell": {"a": 9.897, "b": 5.672, "c": 6.98, "beta": 90.66}, "sites": [["Ba", "2a", 0, 0, 0], ["Ba", "4i", 0.3334, 0, 0.6683], ["Ti", "4i", 0.3314, 0, 0.1642], ["Mo", "2c", 0, 0, 0.5], ["O", "2b", 0, 0.5, 0], ["O", "4e", 0.25, 0.25, 0], ["O", "4i", 0.1735, 0, 0.3262], ["O", "8j", 0.0825, 0.2515, 0.6687]], "relaxed_in": "r²SCAN+U (U = 1.4 eV on Ti and 2.7 eV on Mo)", "starting_structure": "a calculated one from the Alexandria database"}, "ground_state": {"method": "r²SCAN+U", "program": "dft", "energy_above_hull_meV_per_atom": 4, "magnetic_order": "antiferromagnetic"}, "notes_on_the_results": {"notes": ["Those differ slightly, which adds to the error of any difference between the runs, and can by itself fail a check.", "The conductivity isn't settled, since the fitted force constants miss the harmonic forces by 5.9%, where the limit is 5%. That is a failure of the fit, which in a magnet or a metal can come of the electrons changing their state as the atoms move.", "The fitted force constants miss the cubic forces by 48.3%, where the limit is 25%. That is a failure of the fit, which in a magnet or a metal can come of the electrons changing their state as the atoms move. The solution itself came to 2.11 W/(m K), as a mean over directions. That and the figures below may be far off, and count as no values. The force constants were fitted to the forces in 46 randomly displaced supercells, with Born charges found by perturbation theory with PBEsol+U, on the crystal as relaxed in that, with a U of 4.38 eV on Mo.", "By direction, the solution came to 2.03 W/(m K) along a, 2.14 along b and 2.16 along c, and its principal values are 1.91, 2.14 and 2.28. The lowest lies 34° from a.", "The heat capacity is 2.61 MJ/(m³ K). In displacements as large as classical thermal motion's, the cubic forces are 17% of the harmonic ones. The strongest bonds set that figure, which says little of a loosely held atom. Over all the modes, most of which carry little heat, the phonons' widths are on average 7.9% of their frequencies. Four-phonon collisions make 20% of the scattering of those that carry the heat.", "Half of the heat is carried by phonons below 114 cm⁻¹, and nine tenths below 326, in a spectrum that reaches 744. Half is carried by free paths of over 1.7 nm, in modes that hold 7.1% of the heat capacity. Half is carried by phonons that are faster than 2.5 km/s, and half by those that live longer than 0.94 ps. These medians follow whichever modes still carry the heat, so more scattering can raise them.", "By frequency, in steps of 50 cm⁻¹ from zero, the shares of the heat are 16, 28, 12, 9, 15, 8, 5 and 3%, with 5% above 400. By branch, counted from the lowest at each wavevector, the first 6 carry 9, 20, 15, 2, 2 and 2%, and the other 39 together 50%.", "These are the 8 modes with the largest shares of the heat on this mesh of 490 wavevectors, each with its number of equivalent wavevectors, its frequency, speed and lifetime, and their joint share: branch 3 at q = (0, 0, 1/7), ×2, 48 cm⁻¹, 6.7 km/s, 5.1 ps, 2.8%; branch 3 at q = (1/5, 0, 0), ×2, 46 cm⁻¹, 6.5 km/s, 3.8 ps, 1.9%; branch 3 at q = (0, 1/7, 0), ×2, 57 cm⁻¹, 6.3 km/s, 2.9 ps, 1.8%; branch 2 at q = (1/5, 0, 1/7), ×2, 39 cm⁻¹, 3.8 km/s, 11 ps, 1.7%; branch 3 at q = (1/5, 1/7, 0), ×4, 71 cm⁻¹, 5.8 km/s, 1.7 ps, 1.3%; branch 2 at q = (1/5, 0, 0), ×2, 27 cm⁻¹, 3.9 km/s, 7.2 ps, 1.3%; branch 3 at q = (0, 1/7, 1/7), ×4, 70 cm⁻¹, 5.7 km/s, 1.6 ps, 1.2%; branch 2 at q = (1/5, 1/7, 1/7), ×4, 50 cm⁻¹, 3.5 km/s, 4.5 ps, 1.2%. The modes nearest Γ also stand for the longer waves that the mesh misses, so their shares, and those of the lowest frequencies, depend on the mesh. The four-phonon rates are sampled at random, so the lifetime and share of a mode that is scattered mostly that way can be far off.", "It would be 19% higher without four-phonon scattering, the same with one isotope of each element, and 1% lower by relaxation times, which treat every collision as resisting the flow. Tunnelling between modes gives 42% of it, or 0.89 W/(m K), which is left out of the shares of the heat above. Our own correction for the longest sound waves, which phono3py's mesh samples poorly, gives 5% of the conductivity. In grains of 100 nm, whose walls scatter every phonon, it is 2.03 W/(m K), or 96% as much. That includes 0.89 W/(m K) of tunnelling, which was calculated again with the walls' scattering added to the modes' widths. Of the heat in those grains, tunnelling aside, half is carried below 120 cm⁻¹ and nine tenths below 332, and the lowest three branches carry 41%. With tunnelling, the conductivity within such a grain is 1.95 W/(m K) along a, 2.08 along b and 2.06 along c. Tunnelling isn't calculated again for the mean values without four-phonon scattering and with one isotope of each element, but is held at 0.89 W/(m K).", "By the fitted force constants, the lowest optical mode at Γ is 82 cm⁻¹, with 42% of its kinetic energy on O (23% on O4 and 13% on O2), 32% on Ti and 26% on Ba (15% on Ba1 and 11% on Ba2); and the lowest mode of the waves that double the cell, at q = (0, 0, 1/2), is 65 cm⁻¹, moving the atoms mostly along b, with 71% of its kinetic energy on Ba (46% on Ba1 and 25% on Ba2) and 26% on Ti. A mode can be low because its atoms are heavy, so these shares needn't show which atom is held most loosely.", "At 300 K its phonons are strongly damped. Heat then also shifts their frequencies, which is left out, and can change the value by a third or more.", "A separate calculation of its harmonic spectrum, by frozen waves, found no imaginary mode at its own wavevectors.", "The remaining notes are on the crystal's structure and ground state.", "The crystal's relaxation began in space group P-3m1 with 15 atoms in the primitive cell, and didn't keep that symmetry."]}, "run_times": {"this_property": ["Drawing of randomly displaced supercells: 3 s on 4 vCPUs (AMD EPYC).", "r²SCAN+U single point, 50 runs (spin-polarised): from 53 s (90 atoms, 4 k-points) to 18 min (150 atoms, 6 k-points) on 16 vCPUs (AMD EPYC), summing to 3.2 h.", "r²SCAN+U single point, 2 runs (spin-polarised): 27 min (120 atoms, 3 k-points) and 35 min (150 atoms, 6 k-points) on 16 vCPUs (AMD EPYC).", "PBEsol+U single point, 5 runs (30 atoms, 24 k-points, spin-polarised): 19 to 26 s each on 4 vCPUs (AMD EPYC), summing to 1.9 min.", "PBEsol+U single point, 2 runs (30 atoms, spin-polarised): 31 s (120 k-points) and 34 s (144 k-points) on 16 vCPUs (AMD EPYC).", "PBEsol+U search for the lowest filling of the orbitals (30 atoms, 8 k-points, spin-polarised, light settings): 82 s on 4 vCPUs (AMD EPYC).", "PBEsol+U relaxation (30 atoms, 60 k-points, spin-polarised, 8 steps): 37 s on 16 vCPUs (AMD EPYC).", "PBEsol+U single point with band energies, 4 runs (30 atoms, 120 k-points, spin-polarised): from 30 s (bands at 22 k-points) to 87 s (bands at 208 k-points) on 16 vCPUs (AMD EPYC), summing to 3.2 min.", "PBEsol+U DFPT permittivity and Born charges with their ground state (30 atoms, 120 k-points, 288-point k-mesh for the field's response in a reduced basis, spin-polarised): 8.0 min on 32 vCPUs (AMD EPYC).", "phono3py and FourPhonon, phonon Boltzmann transport with three-phonon scattering and randomly sampled four-phonon processes, after a fit of force constants to given forces (15 atoms, 490 three-phonon q-points): 5.6 min on 16 vCPUs (AMD EPYC).", "Together these used 74 vCPU-hours."]}}